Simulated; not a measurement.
{"step": "Ir(acac)(CO)2* → Ir(acac)(CO)* + CO*", "abbreviations": {"acac": "acetylacetonate, C5H7O2"}, "face": "Ir(111)", "about": "Part of a network of reactions for the thermal atomic layer deposition of Ir on itself. The slab was cut from the crystal at rev-vdW-DF2's lattice (a = 3.859 Å), and is 11.1 Å thick, with its lowest 67% of atoms held. In rev-vdW-DF2's tests of this slab with Cl, CO and an adatom, a finer k-mesh than the energies' moved an energy of adsorption by up to 0.02 eV (1.0%), a wider cell (where the site was the same) by 0.05 eV (2.3%), and more held layers by 0.06 eV (2.9%), where the percentages are of those energies' mean size.", "method": "Plane-wave PAW DFT in our DFT code. rev-vdW-DF2 made the structures and vibrations, from starts that learned potentials proposed, and r²SCAN+rVV10, optB88-vdW and RPBE are single points on those structures. optB88-vdW is close kin to rev-vdW-DF2, so their agreement shows little, and RPBE has no dispersion, so it binds large fragments too weakly. A star marks what is adsorbed. Each fragment is alone in its cell on a clean face, where a film that grows is crowded and rough. Energies are electronic, with no zero-point energy unless they say so. The slab is Ir150, with its lowest 100 atoms held, in a cell of 1.61 nm² by 27.5 Å, with a dipole correction. Its k-mesh is 2×2 shifted for structures and 3×3 shifted for energies, which are extrapolated from a Gaussian smearing of 0.2 eV. Each energy had a search for lower electronic states. rev-vdW-DF2's also tested for a magnet, and the other methods have spin only where it found one. Wavenumbers are with the slab held still, so by the reduced mass the stretch of a bond to one of its atoms is too low, by up to about half where that atom is much the lighter. Reactants and products are each at their lowest found, and apart, from runs that aren't among those timed here. For a metal complex that any cycle doses, a whole silane, H2, O2, O3 and N2O, that is only among the forms in which it lands from the gas. Free molecules and solids were relaxed in rev-vdW-DF2 too, in cells and meshes of their own, and each method has one cutoff for them and the slab. Atoms count as bonded within 1.22 times the sum of their covalent radii plus 0.1 Å, and hollows of different stacking aren't told apart.", "search": "The learned potential PET-MAD began 18 scans and 40 guesses with the bonds half made, and refined the lowest, which it also tried at 24 other places. Another learned potential climbed from 32 copies of the lowest tops. DFT tried 3 of the lowest paths, and a lower one may exist. Moves between sites and conformers are taken to be faster than the step. One calculator jumped between all these structures, which is the likely cause of any warning on its trajectory's energy.", "known_errors": ["Against 15 barriers of small molecules on Ru, Rh, Ir and NiAl, derived from measurements (three are those of functionals that match molecular beams, one of them RPBE), the mean absolute error was 0.41 eV (46% of the mean size) in rev-vdW-DF2, 0.50 (55%) in r²SCAN+rVV10, 0.35 (39%) in optB88-vdW and 0.16 (18%) in RPBE. On average rev-vdW-DF2 put the 7 from the gas 0.56 eV (77%) too low, the 5 splittings on the surface 0.29 eV (31%) too low and the 3 recombinations 0.28 eV (22%) too high. In rev-vdW-DF2, 29 differences between them of over 0.2 eV (0.87 on average) were 58% off, and 86% had the right sign. So rev-vdW-DF2 missed our pass mark (0.2 eV and 25%, with differences under 50% off and 85% right in sign). RPBE met it. Trends between faces are barely tested. No measured case had a halogen, a precursor or a large ligand, or was on Mo or a silicide.", "In all 26 whole reactions that were checked against tabulated enthalpies (of metal halides, carbonyls and RuO₄), all four methods put the way from the gaseous precursor to the film too far uphill, by a mean 1.6 to 1.9 eV a molecule (47% to 57% of the mean size). Their spread doesn't show this error, and how it's shared among the steps is unknown.", "A random 162 steps were searched again on PET-MAD alone, about three times as hard and from another seed. In rev-vdW-DF2 its top was over 0.1 eV lower (about 14% of a typical barrier) in 24, and that much higher in 11. Only 10 of the lower ones were converged saddles that lead to the products, and those were at most 0.5 eV lower.", "As a test of the program alone, VASP made r²SCAN+rVV10 single points on the same structures for 1099 steps of smaller fragments without spin. Its barriers differed from our DFT code's by a mean 0.004 eV (0.6% of their mean size), and by at most 0.03."], "outcome": "The top is a saddle that was converged on DFT's forces, with a negative curvature along its mode. DFT relaxations from its two sides gave the structures before and after it. Those could stop at 0.05 eV/Å, so either may be a shelf and no true minimum.", "top_above_the_reactants_eV": {"rev-vdW-DF2": 0.42, "r²SCAN+rVV10": 0.35, "optB88-vdW": 0.45, "RPBE": 0.79, "range": "0.44 eV, 88% of their mean size (0.10 eV without RPBE)"}, "top_above_the_free_molecule_eV": {"rev-vdW-DF2": -2.57, "r²SCAN+rVV10": -3.22, "optB88-vdW": -2.55, "RPBE": -0.18, "range": "3.04 eV, 143% of their mean size (0.67 eV without RPBE)", "signs": "agree"}, "reaction_energy_eV": {"rev-vdW-DF2": -0.07, "r²SCAN+rVV10": -0.07, "optB88-vdW": -0.08, "RPBE": -0.33, "range": "0.26 eV, 189% of their mean size (0.01 eV without RPBE)", "signs": "agree"}, "rates": {"about": "By transition-state theory, at kT/h over the highest in free energy of the top and the two sides, with no tunnelling, diffusion or count of equivalent paths. Where two fragments meet, a constant is per site, and is to be multiplied by both coverages. The adsorbate's atoms vibrate harmonically on a rigid slab, with imaginary modes and those under 50 cm⁻¹ raised to that, which understates the entropy of what is loosely bound.", "°C": [200, 300, 400], "forward": {"rev-vdW-DF2_zero_point_change_to_the_top_eV": -0.02, "rev-vdW-DF2_prefactor_over_the_top_at_300_°C_per_s": "6.2e+11", "log10_rate_constant_per_s": {"rev-vdW-DF2": [7.6, 8.3, 8.8], "r²SCAN+rVV10": [8.3, 8.9, 9.4], "optB88-vdW": [7.3, 8.1, 8.6], "RPBE": [3.7, 5.1, 6.1], "range": [4.6, 3.8, 3.3], "range_without_RPBE": [1.0, 0.8, 0.8]}}, "backward": {"rev-vdW-DF2_zero_point_change_to_the_top_eV": -0.02, "rev-vdW-DF2_prefactor_over_the_top_at_300_°C_per_s": "1.4e+11", "log10_rate_constant_per_s": {"rev-vdW-DF2": [6.2, 7.1, 7.7], "r²SCAN+rVV10": [6.9, 7.6, 8.2], "optB88-vdW": [5.9, 6.8, 7.4], "RPBE": [-0.6, 1.5, 2.9], "range": [7.5, 6.1, 5.3], "range_without_RPBE": [1.0, 0.8, 0.8]}}, "from_the_gas": {"about": "Of an ideal gas that is trapped at every collision, and then either leaves or takes this step, on 15 sites a nm².", "collisions_per_site_and_s_at_10_Pa": [4300.0, 3900.0, 3600.0], "log10_chance_per_collision": {"rev-vdW-DF2": [0.0, 0.0, 0.0], "r²SCAN+rVV10": [0.0, 0.0, 0.0], "optB88-vdW": [0.0, 0.0, 0.0], "RPBE": [-5.0, -5.3, -5.4], "range": [5.0, 5.3, 5.4], "range_without_RPBE": [0.0, 0.0, 0.0]}}}, "in_rev-vdW-DF2": {"apart": {"Ir(acac)(CO)2*": "Ir to 3 Ir; C to 1 Ir (×2)", "Ir(acac)(CO)*": "Ir to 3 Ir; C to 1 Ir", "CO*": "C to 1 Ir"}, "along_the_path": {"before": {"eV_against_the_top_on_the_structures_mesh": -0.2, "parting_Ir1–C18_Å": 2.1, "bonded": "Ir to 3 Ir; C to 1 Ir (×3)"}, "top": {"eV_against_the_top_on_the_structures_mesh": 0.0, "parting_Ir1–C18_Å": 2.91, "bonded": "Ir to 2 Ir; C to 1 Ir (×3)"}, "after": {"eV_against_the_top_on_the_structures_mesh": -0.28, "parting_Ir1–C18_Å": 3.56, "bonded": "Ir to 3 Ir; C to 1 Ir (×3)"}}, "at_the_top": {"bonds_to_the_slab_Å": {"Ir1–Ir(s)": [2.5, 2.67], "C8–Ir(s)": [2.26], "C16–Ir(s)": [1.99], "C18–Ir(s)": [1.84]}, "own_bonds_Å": {"C2–C6": 1.49, "Ir1–O7": 2.06, "C6–O7": 1.27, "C6–C8": 1.46, "C8–C10": 1.47, "C10–C11": 1.5, "Ir1–O15": 2.08, "C10–O15": 1.27, "Ir1–C16": 1.99, "C16–O17": 1.19, "C18–O19": 1.16}, "bader_charge_e": -0.07, "bader_charges_e": {"Ir1": 0.63, "C2": 0.01, "C6": 0.77, "O7": -1.03, "C8": -0.11, "C10": 0.79, "C11": 0.01, "O15": -1.07, "C16": 0.8, "O17": -1.07, "C18": 0.94, "O19": -1.1}, "work_function_eV": {"clean": 5.75, "with_it": 4.97}, "d_band_centre_of_the_bonded_atoms_when_clean_eV": -2.13, "largest_move_of_a_slab_atom_Å": 0.37, "wavenumbers_cm-1": "33i 55 59 66 79 79 100 117 133 140 152 162 171 219 237 252 258 289 376 385 429 448 454 467 482 493 499 582 603 672 838 893 945 975 982 991 1000 1154 1213 1323 1337 1344 1387 1394 1414 1418 1450 1480 1788 1968 2923 2929 2984 2999 3023 3051 3053", "structure_Å": "Ir1 0.00 0.00 2.16; C2 -3.94 1.11 3.45; H3 -3.71 2.18 3.43; H4 -4.14 0.80 4.49; H5 -4.84 0.90 2.86; C6 -2.78 0.32 2.94; O7 -1.63 0.84 3.09; C8 -3.00 -1.03 2.43; H9 -4.02 -1.38 2.64; C10 -2.00 -2.00 2.89; C11 -2.45 -3.33 3.41; H12 -2.67 -3.21 4.49; H13 -1.66 -4.08 3.30; H14 -3.37 -3.67 2.91; O15 -0.77 -1.73 3.02; C16 1.07 1.68 2.15; O17 1.46 2.36 3.04; C18 2.64 -1.22 2.18; O19 2.89 -1.39 3.30; Ir(s) -0.38 -1.06 -0.07; Ir(s) 1.04 1.45 0.18; Ir(s) -3.09 -1.01 0.17; Ir(s) 2.36 -1.02 0.37"}}, "notes": ["Whatever has over nine atoms other than H is in a wider cell than the rest. Each energy is taken against its own cell's clean slab."], "run_times": ["a search for a fragment's poses with the learned potential PET-MAD (169 atoms): 3,458 s on 16 vCPUs (AMD EPYC).", "a search for a step's saddles with the learned potential PET-MAD (169 atoms): 2,086 s on 16 vCPUs (AMD EPYC).", "rev-vdW-DF2 search for a saddle and its ends in our DFT code, with the learned potential PET-MAD choosing the steps (169 atoms): 2,788 s on 16 vCPUs (AMD EPYC).", "rev-vdW-DF2 relaxation of a slab in our DFT code (150 atoms): 177 s on 16 vCPUs (AMD EPYC).", "a run of our DFT code that needed more memory, 2 runs (150 to 169 atoms): 240 to 281 s each on 16 vCPUs (AMD EPYC).", "rev-vdW-DF2 single point on a slab in our DFT code, with a search for lower electronic states, 2 runs (150 to 169 atoms): 639 to 1,003 s each on 32 vCPUs (AMD EPYC).", "r²SCAN+rVV10 single point on a slab in our DFT code, with a search for lower electronic states, 2 runs (150 to 169 atoms): 447 to 1,041 s each on 16 vCPUs (AMD EPYC).", "optB88-vdW single point on a slab in our DFT code, with a search for lower electronic states, 2 runs (150 to 169 atoms): 182 to 255 s each on 16 vCPUs (AMD EPYC).", "RPBE single point on a slab in our DFT code, with a search for lower electronic states, 2 runs (150 to 169 atoms): 120 to 261 s each on 16 vCPUs (AMD EPYC).", "rev-vdW-DF2 single point on a slab in our DFT code, with a search for lower electronic states (150 atoms): 62 s on 16 vCPUs (AMD EPYC).", "searches for saddles and their ends with a learned potential, and not DFT (169 atoms): 19 s on one shared H100.", "rev-vdW-DF2 force constants of an adsorbate by finite differences in our DFT code, 4 runs (169 atoms): 1,846 to 2,061 s each on 16 vCPUs (AMD EPYC)."]}